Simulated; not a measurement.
{"formula": "MgZrZnGa", "space_group": "Pmmm", "property": "orbital make-up of the electronic states", "method": {"name": "r²SCAN, with Löwdin's projections of the states", "program": "our DFT code", "known_error": "In our tests on 61 crystals, our DFT code and VASP agreed within 0.05 eV on a centre and 1 point on a share nine times in ten, but another choice of orbitals often changes a share by 10 to 60% of itself, and typically moves a centre by 0.1 eV, or by 0.3 for an early metal's d and 0.7 for a metal's p."}, "notes": ["Our DFT code projects the states on free atoms' orbitals, made orthogonal by Löwdin's method, and our own script averages over energy, so counts and shares are approximate.", "A shell's centre is the mean energy of the middle 80% of its filled states, over all its element's atoms, and its marks are the means around their 10% and 90% points. Its count includes its share of the bonds, so a formally empty shell has one too.", "In our tests against measurement (in arXiv:1505.05245 and arXiv:2007.11150), r²SCAN put the d states of Zn and Cd 1.6 to 3.2 eV too high.", "Energies are from the Fermi level, and states are counted down to −17 eV. A shell may have gaps between its marks, so its centre is a mean and needn't be a level. Weight in a distant band can pull a mark far out, and the centre too.", "Densities of states are of both spins, and are converged to about 5%, except beside narrow peaks and in dips. Those at the Fermi level are averaged over about 0.1 eV, so beside a steep edge they take in its tail.", "The rest of the states lies in shells that aren't named, such as most elements' outer s, or in no orbital, as between the atoms. Most metals' empty p shells aren't projected on, so their neighbours' counts and shares take in part of that weight."], "values": {"filled_shells": {"Zr 4d": {"electrons_per_atom": 3.7, "centre_eV": -1.77, "lower_mark_eV": -5.2, "upper_mark_eV": -0.4}, "Zn 3d": {"electrons_per_atom": 9.9, "centre_eV": -7.31, "lower_mark_eV": -7.5, "upper_mark_eV": -7.1}, "Ga 4s": {"electrons_per_atom": 1.4, "centre_eV": -6.53, "lower_mark_eV": -8.3, "upper_mark_eV": -3.5}, "Ga 4p": {"electrons_per_atom": 2.9, "centre_eV": -2.6, "lower_mark_eV": -5.9, "upper_mark_eV": -0.9}}, "states_at_the_fermi_level_per_eV_per_atom": 0.35, "mean_states_per_eV_per_atom_in_ranges_from_the_fermi_level": {"−1.5 to 0 eV": 0.54, "−0.3 to 0 eV": 0.36, "0 to 0.3 eV": 0.32, "0 to 1.5 eV": 0.31}, "shares_at_the_fermi_level_percent": {"Zr 4d": 72, "Ga 4p": 11, "Zn 3d": 1, "the rest": 17}, "states_at_the_fermi_level_per_eV_per_atom_of_its_element": {"Zr 4d": 0.99, "Zn 3d": 0.01, "Ga 4s": 0.004, "Ga 4p": 0.15}}, "structure": {"cell": {"a": 3.939, "b": 4.164, "c": 4.326}, "sites": [["Mg", "1a", 0, 0, 0], ["Zr", "1g", 0, 0.5, 0.5], ["Zn", "1f", 0.5, 0.5, 0], ["Ga", "1d", 0.5, 0, 0.5]], "relaxed_in": "r²SCAN", "starting_structure": "a calculated one from the Alexandria database"}, "ground_state": {"method": "r²SCAN", "program": "our DFT code", "energy_above_hull_meV_per_atom": 24, "magnetic_order": "none"}, "notes_on_the_results": {"notes": ["Within 1.5 eV of the Fermi level the density of states, per eV and atom and averaged over about 0.1 eV, is highest (0.73) at −1.10 eV. It stays above half of that from −2.43 to −0.23 eV, which reaches beyond those 1.5 eV. Within 1.5 eV of the Fermi level it is lowest (0.21) at +1.05 eV."]}, "run_times": {"this_property": ["Our DFT code, r²SCAN single point with density of states (4 atoms, 648 k-points, 4,080-point k-mesh for the density of states): 28 s on 4 vCPUs (AMD EPYC)."]}}